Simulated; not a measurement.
{"material": "amorphous SiO₂/largely crystalline HfO₂ with an oxide layer of 75% Na and 25% Ti", "family": "dipole layers between amorphous silica and largely crystalline hafnia", "design": {"dopant": "Ti", "codopant": "Na", "share": 75}, "added_cations_1e14_per_cm2": {"Na": 5.44, "Ti": 1.81}, "method": "Learned potentials made this structure. NEP89 quenched the two films, and PET-MAD relaxed them, and then, with every mass set to 25 u, melted the middle of the stack at 5000 K, held it at 3200 K for 4.5 ps, cooled it to 1400 K in 9 ps and then to 100 K, and relaxed it. r²SCAN at 500 eV (PAW, Γ point, dipole correction) then relaxed it for up to 12 steps, towards 0.12 eV/Å. Atoms tagged 0 stayed where the potentials put them, and those tagged 2 moved as one body. The undoped stacks' and crystalline oxides' values were calculated beforehand in the DFT code, with the same PAW files. A threshold shift is the vacuum step of a blank, which is the same stack with a layer of HfO₂, less this stack's.", "check_against_measurements": "This method missed its check: for six elements, differences between mean shifts were 0.32 V off, where 0.25 was allowed and predicting no change gives 0.44. That supports a large change's direction, and not its size. The other quantities are unchecked. No measured shift was compared for Na. Measured with Ti alone, in other stacks: about +0.25 V for 1 nm of its oxide (Maeng et al., Applied Physics Letters 96, 082905, 2010).", "limits": "There is no silicon channel, gate metal or fixed charge, and the layer was put at the interface by hand. The potentials have no explicit long-range electrostatics. PET-MAD's energies favour large dipoles more than r²SCAN's do, so it probably exaggerates differences between layers. The slab's free faces can set its gap. The melt's height is fixed by an assumed volume for each oxide, which the added thickness mostly repeats.", "note": "This is one small glass. Its step scatters from glass to glass by 0.6 to 1.2 V, depending on the layer, so only the mean of many is a prediction. A state's shares are as the DFT code divides it among the atoms, and another division would give other shares.", "zero_of_the_shifts": "The blank only adds HfO₂ to HfO₂, which should shift nothing, yet its vacuum step lies 0.26 ± 0.05 V from that of the stack with no layer, for an unknown cause. So the zero of these shifts is unsure by about that much, and those from the blank were mostly more negative than the measured ones.", "threshold_shift_of_all_cells_V": {"mean": -1.309, "standard_error": 0.075, "cells": 128, "mean_from_the_stack_with_no_layer": -1.045}, "r2SCAN": {"vacuum_step_hafnia_less_silica_eV": 0.001, "slab_gap_eV": 3.897, "highest_filled_state_shares": {"O": 0.94, "Si": 0.0, "Hf": 0.03, "Na": 0.03, "Ti": 0.0}, "lowest_empty_state_shares": {"O": 0.24, "Si": 0.02, "Hf": 0.04, "Na": 0.01, "Ti": 0.7}, "threshold_shift_V": -1.383, "largest_force_left_eV_per_angstrom": 0.109, "dopants": {"Na": {"effective_coordination_number": 4.19, "oxygen_bond_angstrom": 2.294, "share_of_its_oxygens_on_Si": 0.36, "share_of_its_oxygens_on_Hf": 0.68}, "Ti": {"effective_coordination_number": 3.94, "oxygen_bond_angstrom": 1.818, "share_of_its_oxygens_on_Si": 0.25, "share_of_its_oxygens_on_Hf": 0.75}}, "Si_O_Si_bridges": 46, "oxygens_on_one_Si": 4, "O_O_bonds": 0}, "structure_from_the_learned_potentials": {"cell_angstrom": [10.5, 10.5, 28.0], "elements": "O O O O O O O O Si O Si O O O Si O Si O O Si O Si O O Si Si Si O O O Si O O O Si O Si O O O Si O O O O O O O O Si Si Si Si O Si O O O O Si O O Si O Si O Si O O O Si Si Hf O O Hf Hf O O O O Hf O O O O O Hf O Hf O O O O Hf O O Hf O Hf O Hf O O O O O O Hf O O O O Hf Hf Hf O Hf O O Hf O O O Hf O Hf O O O Hf Hf O O Hf O Hf O O O Hf O Hf O Na Ti O Na O O O Na Na Na O Ti Na O O", "tags": "001010101101101100101000000111100101010101101000101000101111001110101011212122221212212111121121211212122211222212112122112122122122112111121211111111111111111", "positions_angstrom": [[5.346, 7.885, 5.4], [6.791, 5.822, 5.801], [5.914, 0.157, 9.837], [0.037, 2.566, 6.616], [6.324, 6.282, 11.952], [3.437, 4.273, 8.035], [8.856, 5.473, 12.005], [1.665, 0.792, 5.648], [3.69, 8.944, 11.083], [7.607, 1.958, 10.403], [1.586, 2.216, 6.41], [7.32, 4.963, 9.881], [10.25, 8.41, 10.832], [2.336, 8.826, 7.146], [7.433, 0.61, 9.449], [2.109, 3.312, 10.221], [7.77, 0.373, 6.249], [4.191, 5.452, 5.777], [6.887, 3.771, 12.226], [1.474, 7.513, 7.623], [5.451, 1.656, 11.895], [8.383, 5.905, 6.07], [7.542, 0.557, 7.844], [5.347, 9.317, 7.597], [9.937, 8.491, 5.86], [5.214, 8.133, 8.711], [2.143, 9.734, 5.785], [0.29, 3.711, 11.992], [4.999, 8.494, 11.953], [3.902, 8.346, 9.6], [9.002, 9.274, 11.336], [5.153, 6.782, 7.796], [8.458, 3.424, 7.936], [1.84, 1.707, 12.535], [2.932, 2.97, 8.85], [3.6, 0.054, 11.009], [5.375, 6.476, 6.199], [7.754, 8.406, 11.89], [8.534, 5.994, 7.695], [2.253, 8.377, 11.555], [9.028, 3.075, 6.438], [7.896, 1.571, 13.108], [9.897, 4.848, 9.679], [8.937, 9.77, 5.95], [0.841, 6.175, 11.501], [9.098, 7.178, 5.324], [3.725, 9.862, 5.344], [1.899, 6.135, 6.843], [8.541, 10.106, 10.044], [8.52, 4.809, 8.806], [6.359, 7.813, 11.377], [2.922, 4.879, 6.604], [5.168, 9.394, 5.968], [10.449, 7.977, 7.315], [8.628, 0.293, 13.885], [0.84, 8.941, 5.081], [6.425, 7.894, 9.763], [9.487, 10.131, 12.616], [9.709, 0.75, 14.976], [1.874, 3.135, 11.88], [6.382, 10.398, 5.535], [2.355, 1.893, 7.797], [1.109, 7.561, 10.73], [4.262, 2.204, 9.492], [7.001, 2.189, 11.924], [8.192, 1.866, 5.741], [4.754, 1.079, 10.52], [2.261, 3.598, 5.812], [1.531, 7.261, 9.215], [8.988, 4.465, 5.586], [10.245, 5.02, 11.25], [7.347, 5.11, 11.492], [3.893, 2.466, 22.494], [9.359, 4.287, 18.932], [2.604, 4.219, 22.864], [2.676, 8.244, 15.521], [1.227, 4.218, 21.394], [0.105, 9.468, 21.097], [7.885, 5.961, 20.903], [7.879, 9.463, 20.902], [1.333, 9.713, 17.132], [3.889, 9.466, 22.494], [1.369, 2.262, 17.199], [5.358, 5.967, 21.096], [5.043, 7.716, 22.915], [6.757, 4.217, 19.213], [2.631, 9.466, 20.911], [5.534, 4.308, 17.245], [1.089, 4.312, 15.275], [0.278, 4.221, 17.351], [5.101, 0.642, 15.676], [7.849, 7.715, 22.855], [6.679, 0.773, 19.274], [9.517, 5.943, 16.982], [1.226, 7.719, 21.396], [9.194, 7.671, 18.919], [2.598, 0.716, 22.865], [2.459, 9.496, 18.765], [1.353, 7.767, 19.27], [3.895, 5.966, 22.492], [9.433, 2.657, 16.995], [6.478, 4.218, 21.389], [3.824, 0.433, 18.63], [10.29, 7.719, 22.919], [5.045, 4.217, 22.916], [2.601, 7.719, 22.867], [4.293, 2.761, 17.929], [4.36, 4.371, 15.504], [9.138, 9.466, 22.486], [2.635, 5.97, 20.91], [0.107, 2.468, 21.098], [5.354, 9.468, 21.099], [4.403, 5.517, 18.304], [9.14, 2.467, 22.487], [5.478, 1.057, 17.664], [10.289, 0.708, 17.035], [5.041, 0.717, 22.918], [2.57, 2.265, 18.771], [7.848, 0.719, 22.851], [10.288, 0.717, 22.915], [0.052, 7.7, 17.332], [0.694, 7.832, 15.424], [7.851, 4.219, 22.864], [6.748, 7.714, 19.277], [6.471, 0.718, 21.386], [7.882, 2.475, 20.903], [7.999, 9.365, 18.742], [0.11, 5.969, 21.102], [10.292, 4.216, 22.917], [1.346, 0.692, 19.325], [1.224, 0.718, 21.394], [9.139, 5.965, 22.489], [1.68, 4.182, 19.103], [6.853, 5.779, 17.038], [6.474, 7.718, 21.385], [3.315, 8.013, 17.655], [2.674, 6.15, 18.772], [6.766, 2.569, 17.195], [5.009, 8.176, 15.354], [2.633, 2.464, 20.912], [8.051, 5.955, 18.67], [5.355, 2.468, 21.098], [8.168, 2.61, 18.708], [9.13, 0.744, 18.696], [1.224, 10.127, 13.04], [6.014, 9.609, 15.476], [1.482, 5.989, 17.265], [10.135, 6.096, 14.609], [2.954, 6.507, 14.443], [7.487, 9.781, 14.359], [6.516, 9.655, 17.257], [0.174, 2.592, 14.132], [3.684, 1.2, 13.904], [5.431, 7.492, 17.558], [9.269, 9.343, 17.066], [2.762, 4.754, 14.618], [5.312, 6.256, 14.282], [2.837, 9.696, 14.375], [2.8, 4.099, 12.832]]}, "structure_after_r2SCAN": {"cell_angstrom": [10.5, 10.5, 28.0], "elements": "O O O O O O O O Si O Si O O O Si O Si O O Si O Si O O Si Si Si O O O Si O O O Si O Si O O O Si O O O O O O O O Si Si Si Si O Si O O O O Si O O Si O Si O Si O O O Si Si Hf O O Hf Hf O O O O Hf O O O O O Hf O Hf O O O O Hf O O Hf O Hf O Hf O O O O O O Hf O O O O Hf Hf Hf O Hf O O Hf O O O Hf O Hf O O O Hf Hf O O Hf O Hf O O O Hf O Hf O Na Ti O Na O O O Na Na Na O Ti Na O O", "tags": "001010101101101100101000000111100101010101101000101000101111001110101011212122221212212111121121211212122211222212112122112122122122112111121211111111111111111", "positions_angstrom": [[5.346, 7.885, 5.4], [6.791, 5.822, 5.801], [5.912, 0.188, 9.806], [0.037, 2.566, 6.616], [6.322, 6.333, 11.884], [3.437, 4.273, 8.035], [8.835, 5.502, 11.955], [1.665, 0.792, 5.648], [3.715, 8.998, 11.184], [7.611, 1.994, 10.354], [1.586, 2.216, 6.41], [7.305, 4.959, 9.849], [10.294, 8.404, 10.637], [2.336, 8.826, 7.146], [7.428, 0.634, 9.435], [1.98, 3.275, 10.109], [7.77, 0.373, 6.249], [4.191, 5.452, 5.777], [6.851, 3.813, 12.188], [1.474, 7.513, 7.623], [5.486, 1.66, 11.874], [8.383, 5.905, 6.07], [7.542, 0.557, 7.844], [5.347, 9.317, 7.597], [9.937, 8.491, 5.86], [5.214, 8.133, 8.711], [2.143, 9.734, 5.785], [0.242, 3.728, 11.915], [5.129, 8.611, 11.931], [3.962, 8.374, 9.672], [9.074, 9.271, 11.187], [5.153, 6.782, 7.796], [8.458, 3.424, 7.936], [1.771, 1.737, 12.47], [2.932, 2.97, 8.85], [3.592, 0.097, 10.971], [5.375, 6.476, 6.199], [7.87, 8.371, 11.786], [8.534, 5.994, 7.695], [2.273, 8.354, 11.522], [9.028, 3.075, 6.438], [7.992, 1.667, 13.007], [9.907, 4.889, 9.637], [8.937, 9.77, 5.95], [0.811, 6.206, 11.5], [9.098, 7.178, 5.324], [3.725, 9.862, 5.344], [1.899, 6.135, 6.843], [8.546, 10.109, 9.935], [8.52, 4.809, 8.806], [6.426, 7.867, 11.312], [2.922, 4.879, 6.604], [5.168, 9.394, 5.968], [10.449, 7.977, 7.315], [8.766, 0.361, 13.67], [0.84, 8.941, 5.081], [6.481, 7.915, 9.697], [9.577, 10.207, 12.385], [9.906, 0.814, 14.685], [1.81, 3.128, 11.763], [6.382, 10.398, 5.535], [2.355, 1.893, 7.797], [1.155, 7.56, 10.689], [4.262, 2.257, 9.521], [7.016, 2.239, 11.875], [8.192, 1.866, 5.741], [4.76, 1.096, 10.51], [2.261, 3.598, 5.812], [1.599, 7.202, 9.189], [8.988, 4.465, 5.586], [10.225, 5.056, 11.209], [7.323, 5.143, 11.455], [3.944, 2.678, 21.955], [9.423, 4.507, 18.422], [2.655, 4.432, 22.325], [2.837, 8.361, 15.025], [1.278, 4.43, 20.856], [0.156, 9.681, 20.559], [7.936, 6.174, 20.365], [7.93, 9.676, 20.364], [1.591, 9.92, 16.524], [3.941, 9.678, 21.956], [1.561, 2.495, 16.65], [5.409, 6.18, 20.558], [5.095, 7.929, 22.376], [6.822, 4.417, 18.674], [2.682, 9.679, 20.373], [5.65, 4.472, 16.791], [1.131, 4.526, 14.844], [0.383, 4.455, 16.881], [5.133, 0.758, 15.222], [7.9, 7.927, 22.317], [6.767, 0.982, 18.752], [9.621, 6.148, 16.461], [1.278, 7.932, 20.857], [9.276, 7.839, 18.398], [2.65, 0.929, 22.327], [2.59, 9.69, 18.232], [1.408, 8.0, 18.721], [3.946, 6.178, 21.953], [9.598, 2.828, 16.542], [6.53, 4.43, 20.85], [3.924, 0.649, 18.163], [10.341, 7.931, 22.38], [5.097, 4.429, 22.378], [2.652, 7.932, 22.329], [4.429, 2.945, 17.475], [4.434, 4.475, 15.087], [9.189, 9.678, 21.948], [2.686, 6.182, 20.372], [0.159, 2.681, 20.559], [5.405, 9.681, 20.56], [4.485, 5.685, 17.809], [9.191, 2.68, 21.949], [5.572, 1.241, 17.16], [10.524, 0.919, 16.755], [5.092, 0.93, 22.38], [2.69, 2.478, 18.253], [7.899, 0.932, 22.313], [10.339, 0.93, 22.377], [0.159, 7.891, 16.825], [0.808, 8.078, 14.892], [7.902, 4.432, 22.326], [6.838, 7.916, 18.752], [6.522, 0.931, 20.848], [7.933, 2.688, 20.365], [8.102, 9.566, 18.249], [0.162, 6.182, 20.564], [10.344, 4.428, 22.379], [1.375, 0.888, 18.709], [1.276, 0.93, 20.855], [9.191, 6.178, 21.951], [1.754, 4.391, 18.576], [6.939, 5.962, 16.479], [6.525, 7.93, 20.847], [3.463, 8.176, 17.226], [2.782, 6.374, 18.263], [6.881, 2.734, 16.664], [5.098, 8.246, 14.999], [2.684, 2.677, 20.373], [8.13, 6.163, 18.14], [5.406, 2.681, 20.56], [8.255, 2.801, 18.202], [9.217, 0.966, 18.296], [1.122, 10.25, 13.225], [6.048, 9.721, 15.037], [1.606, 6.22, 16.74], [10.272, 6.305, 14.111], [3.078, 6.615, 14.006], [7.638, 9.82, 14.097], [6.622, 9.836, 16.778], [-0.032, 2.825, 14.013], [3.684, 1.334, 13.632], [5.536, 7.636, 17.1], [9.48, 9.586, 16.687], [2.838, 4.878, 14.234], [5.517, 6.294, 14.107], [3.153, 9.633, 13.69], [2.85, 4.132, 12.509]]}, "run_times": ["melt and quench of 2 cells with the learned potential PET-MAD, 64 runs (159 atoms): 2,550 to 6,234 s each on 4 vCPUs (AMD EPYC, Intel Xeon).", "r²SCAN relaxation, 128 runs (159 atoms): 99 to 938 s each on 16 vCPUs (AMD EPYC, Intel Xeon).", "HSE06 single point, 4 runs (159 atoms): 542 to 815 s each on 16 vCPUs (AMD EPYC, Intel Xeon)."]}